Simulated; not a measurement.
{"formula": "RbAgSe4", "space_group": "P2_12_12_1", "property": "point defect", "of": {"defect": "Ag vacancy"}, "method": {"name": "HSE06 supercell at one k-point, with the atoms held where r²SCAN+rVV10 left them after a search in PBEsol, and corrected for its size", "program": "VASP 6.6.1, with our DFT code for the band gap and the permittivities, and pydefect 0.10.1 for the correction"}, "notes": ["Charges from +3 to −1 were calculated, in a supercell of 48 atoms whose images lie 10.6 Å apart. There, at one mean-value k-point, away from Γ, VASP relaxed 15 defect structures with PBEsol, and then, with r²SCAN+rVV10, the best at each charge that the defect held. A relaxation stops, often at its first step in the second functional, once it is predicted to gain under 4 meV more in the first or 8 meV in the second, and that gain is counted. One that runs out of steps may have up to 50 meV left. The size correction (after Kumagai and Oba) uses a static permittivity of 8.6 to 9.8 by axis.", "Only the nearest neighbours are listed, so longer bonds may be left out.", "The remaining notes are on the crystal's structure and ground state.", "r²SCAN+rVV10 puts Cu's and Ag's filled d levels too high, so such a compound's gap is typically 0.6 to 1.1 eV too narrow, and can close."], "caution": "Some of these results are doubtful; see the notes after them.", "values": {"host_band_gap_eV": 1.95, "stable_charges": [1, 0, -1], "further_charges_may_be_stable": true, "transition_levels": [{"charges": "+1/0", "above_valence_band_eV": 0.06, "below_conduction_band_eV": 1.89}, {"charges": "0/-1", "above_valence_band_eV": 0.48, "below_conduction_band_eV": 1.47}]}, "structure": {"cell": {"a": 5.765, "b": 8.852, "c": 13.274}, "sites": [["Rb", "4a", 0.1654, 0.055, 0.3388], ["Ag", "4a", 0.0353, 0.1349, 0.0661], ["Se", "4a", 0.0873, 0.5799, 0.9227], ["Se", "4a", 0.1301, 0.6825, 0.6153], ["Se", "4a", 0.135, 0.3626, 0.8168], ["Se", "4a", 0.1917, 0.8617, 0.1034]], "relaxed_in": "r²SCAN+rVV10", "starting_structure": "a measured one from the Crystallography Open Database"}, "ground_state": {"method": "r²SCAN+rVV10", "program": "our DFT code", "energy_above_hull_meV_per_atom": 0, "magnetic_order": "none"}, "notes_on_the_results": {"notes": ["From another starting structure this defect rearranged the whole cell, so a lower form exists, its energies are upper limits, and its levels may be wrong.", "VASP then ran HSE06 on five of the defect's structures and on the perfect cell, with the atoms held. Those are the states that were stable in r²SCAN or might become so, and the hybrid hasn't tested any other charge. The valence-band top is the perfect cell's highest level, moved by r²SCAN's step from its k-point to the true top, and the gap of 1.9 eV is HSE06's by our DFT code.", "A charge of +2 isn't counted, since its last carriers may belong to the host, and stay near the defect only in so small a cell. But it may be a real state of the defect.", "As the Fermi level rises through the gap, the defect's charge seems to go from +2 to +1, then 0, then −1. (+2/+1) isn't settled, and came out 0.02 eV above the valence-band top and 1.92 eV below the conduction-band bottom. (+1/0) lies 0.06 eV above the valence-band top and 1.89 eV below the conduction-band bottom. (0/−1) lies 0.48 eV above the valence-band top and 1.47 eV below the conduction-band bottom.", "Counting from the valence-band top, the study from r²SCAN+rVV10's energies, in the same gap, has (+1/0) at 0.23 eV; (0/−1) at 0.57 eV.", "At a charge of +1, its 4 nearest Se (at first 2.60 to 2.78 Å away) move by up to 0.3 Å outwards and 0.6 Å inwards. At a charge of 0, with one unpaired electron and 67% of the atoms' spin on four Se, its 4 nearest Se (at first 2.60 to 2.78 Å away) move by up to 0.2 Å outwards and 0.3 Å inwards. At a charge of +2, with one unpaired electron and 43% of the atoms' spin on two Se, one Se atom nearby moves 1.2 Å away from the site, and then has 2 Se at 2.31 to 2.63 Å, while 2 other Se atoms move 0.6 to 0.8 Å towards the site. At a charge of −1, its 4 nearest Se (at first 2.60 to 2.78 Å away) move by up to 0.1 Å outwards and 0.1 Å inwards.", "That near the valence-band top, and at so high a charge, (+2/+1) may not lie in the gap at all, given the error of the correction for the cell's size.", "The remark that a lower form exists rests on a run at a charge of −3, beyond the charges that were calculated here. So a further charge may be stable, but that doesn't show a lower form at any of these."], "on_the_method": {"known_error": "This sort of defect wasn't checked systematically, but donors' levels deeper than 0.1 eV were 0.3 eV from measured ones on average, and anion vacancies' 0.5 eV."}}, "run_times": {"this_property": ["Our DFT code, r²SCAN single point (24 atoms, 16 k-points): 30 s on 4 vCPUs (AMD EPYC).", "Our DFT code, r²SCAN single point (24 atoms, 60 k-points): 22 s on 16 vCPUs (AMD EPYC).", "Our DFT code, r²SCAN single point with band energies, 2 runs (24 atoms, 16 k-points): 21 s (bands at 21 k-points) and 38 s (bands at 43 k-points) on 16 vCPUs (AMD EPYC).", "Our DFT code, r²SCAN single point with band energies, 2 runs (24 atoms): 36 s (16 k-points, bands at 6 k-points) and 49 s (32 k-points, bands at 4 k-points) on 4 vCPUs (AMD EPYC).", "Our DFT code, HSE06 single point with band energies (24 atoms, 16 k-points, bands at 3 k-points): 4.8 min on 32 vCPUs (AMD EPYC).", "Our DFT code, r²SCAN DFPT Γ-point phonons, permittivity and Born charges with their ground state (24 atoms, 36 k-points, further k-points of its own for the field's response): 6.9 min on 16 vCPUs (AMD EPYC).", "pydefect, finite-size charge corrections, 20 runs: 2 to 3 s each on 4 vCPUs (AMD EPYC), summing to 52 s.", "Its runs, timed or not, include those on the perfect crystal, and the semilocal search for the defect's structures."]}}